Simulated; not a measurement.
{"formula": "Ag4Au3Zn", "space_group": "C2/m", "property": "orbital make-up of the electronic states", "method": {"name": "r²SCAN, with Löwdin's projections of the states", "program": "our DFT code", "known_error": "In our tests on 61 crystals, our DFT code and VASP agreed within 0.05 eV on a centre and 1 point on a share nine times in ten, but another choice of orbitals often changes a share by 10 to 60% of itself, and typically moves a centre by 0.1 eV, or by 0.3 for an early metal's d and 0.7 for a metal's p."}, "notes": ["Our DFT code projects the states on free atoms' orbitals, made orthogonal by Löwdin's method, and our own script averages over energy, so counts and shares are approximate.", "A shell's centre is the mean energy of the middle 80% of its filled states, over all its element's atoms, and its marks are the means around their 10% and 90% points. Its count includes its share of the bonds, so a formally empty shell has one too.", "In our tests against measurement (in arXiv:1505.05245 and arXiv:2007.11150), r²SCAN put the d states of Zn and Cd 1.6 to 3.2 eV too high.", "Energies are from the Fermi level, and states are counted down to −12 eV, or −17 for Zn 3d. A shell may have gaps between its marks, so its centre is a mean and needn't be a level. Weight in a distant band can pull a mark far out, and the centre too.", "Densities of states are of both spins, and are converged to about 5%, except beside narrow peaks and in dips. Those at the Fermi level are averaged over about 0.1 eV, so beside a steep edge they take in its tail.", "These states are calculated without spin–orbit coupling, which would split Au 5d."], "caution": "Some of these results are doubtful; see the notes after them.", "structure": {"cell": {"a": 19.435, "b": 2.928, "c": 4.92, "beta": 104.07}, "sites": [["Ag", "4i", 0.1202, 0, 0.4714], ["Ag", "4i", 0.3753, 0, 0.0288], ["Au", "2a", 0, 0, 0], ["Au", "4i", 0.2509, 0, 0.253], ["Zn", "2d", 0, 0.5, 0.5]], "relaxed_in": "r²SCAN", "starting_structure": "a calculated one from the Alexandria database"}, "values": {"filled_shells": {"Ag 4d": {"electrons_per_atom": 9.9, "centre_eV": -4.86, "lower_mark_eV": -6.3, "upper_mark_eV": -3.3}, "Au 5d": {"electrons_per_atom": 9.8, "centre_eV": -4.45, "lower_mark_eV": -6.3, "upper_mark_eV": -2.7}, "Zn 3d": {"electrons_per_atom": 10.0, "centre_eV": -7.74, "lower_mark_eV": -8.0, "upper_mark_eV": -7.0}}, "states_at_the_fermi_level_per_eV_per_atom": 0.26, "mean_states_per_eV_per_atom_in_ranges_from_the_fermi_level": {"−1.5 to 0 eV": 0.26, "−0.3 to 0 eV": 0.25, "0 to 0.3 eV": 0.27, "0 to 1.5 eV": 0.26}, "shares_at_the_fermi_level_percent": {"Au 5d": 12, "Ag 4d": 7, "the rest": 81}, "states_at_the_fermi_level_per_eV_per_atom_of_its_element": {"Ag 4d": 0.035, "Au 5d": 0.088, "Zn 3d": 0.005}}, "ground_state": {"method": "r²SCAN", "program": "our DFT code", "energy_above_hull_meV_per_atom": 47, "magnetic_order": "none"}, "notes_on_the_results": {"notes": ["Within 1.5 eV of the Fermi level the density of states, per eV and atom and averaged over about 0.1 eV, is highest (0.29) at −0.65 eV. Within 1.5 eV of the Fermi level it is lowest (0.22) at −1.40 eV.", "The rest of the states lies in shells that aren't named, such as most elements' outer s, or in no orbital, as between the atoms. At the Fermi level it is so large that the named shells are a poor description. Most metals' empty p shells aren't projected on, so their neighbours' counts and shares take in part of that weight."]}, "run_times": {"this_property": ["Our DFT code, r²SCAN single point with density of states (8 atoms, 1,152 k-points, 7,406-point k-mesh for the density of states): 92 s on 16 vCPUs (AMD EPYC)."]}}